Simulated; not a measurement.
{"material": "amorphous Sb₃₇Ge₃₁Se₃₂", "nominal_atomic_percent": {"Ge": 31.0, "Sb": 37.0, "Se": 32.0}, "how_its_cells_were_made": "A learned potential (a NEP) cooled 6 melts of about 100 atoms (starting temperature 1200 K) at 0.7 K/ps, under 0.3 GPa, and another, PET-MAD, annealed them. VASP, in r²SCAN+rVV10 without spin, then relaxed each glass's atoms and volume at 0 K. The melts were cooled under a load, which was chosen to bring six trial glasses near their measured densities. So fast a quench leaves more disorder than a real glass has, and the composition may really crystallise or unmix.", "cell": "Number 5 of 6. One cell's values scatter about the glass's.", "atoms_in_the_cell": {"Ge": 30, "Sb": 36, "Se": 31}, "structure": {"method": "A learned potential's quench, last relaxed in r²SCAN+rVV10 by our DFT code.", "cubic_cell_side_angstrom": 14.069, "positions_angstrom": {"Ge": [[6.64, 2.09, 4.37], [4.07, 8.83, 0.78], [13.84, 2.19, 5.69], [8.14, 7.65, 1.72], [10.87, 11.5, 13.35], [4.62, 13.04, 10.54], [7.27, 8.1, 11.96], [11.36, 13.91, 12.69], [7.65, 12.41, 4.73], [2.22, 3.0, 0.76], [8.53, 5.61, 9.56], [1.65, 2.19, 10.75], [1.42, 14.03, 3.11], [10.22, 8.38, 8.01], [3.96, 2.61, 9.5], [13.35, 7.16, 4.09], [9.16, 11.66, 1.08], [1.59, 5.72, 12.55], [8.98, 11.75, 9.98], [0.21, 11.3, 10.53], [0.52, 10.68, 2.46], [12.88, 9.23, 11.33], [4.21, 4.42, 0.45], [5.04, 6.58, 1.36], [9.78, 11.78, 3.42], [12.44, 11.56, 7.16], [12.73, 13.21, 10.76], [5.52, 13.06, 8.17], [2.65, 11.41, 11.27], [6.02, 2.94, 7.52]], "Sb": [[11.77, 13.5, 3.77], [4.65, 9.41, 8.91], [4.83, 10.88, 2.36], [13.17, 9.81, 4.54], [1.72, 9.09, 6.05], [7.75, 1.76, 10.14], [6.24, 10.14, 4.94], [5.37, 7.18, 7.22], [4.58, 12.94, 0.28], [11.53, 3.18, 1.85], [1.52, 6.45, 2.68], [11.51, 4.2, 7.64], [4.2, 11.22, 6.68], [1.43, 8.67, 0.86], [0.26, 4.81, 0.68], [12.83, 1.8, 13.75], [4.75, 9.26, 12.23], [6.22, 11.75, 12.34], [9.68, 1.15, 2.75], [8.69, 4.74, 7.08], [1.96, 8.36, 8.94], [8.81, 13.95, 12.04], [11.21, 2.48, 9.98], [11.04, 5.74, 4.11], [7.72, 3.79, 2.45], [2.08, 4.98, 5.97], [7.94, 14.02, 0.72], [1.43, 8.27, 11.87], [12.21, 4.16, 12.1], [6.54, 6.32, 3.56], [8.09, 13.21, 7.24], [13.54, 13.0, 1.51], [9.17, 7.27, 5.78], [2.54, 11.73, 3.85], [10.73, 7.08, 1.53], [3.24, 5.8, 8.55]], "Se": [[12.38, 9.27, 8.17], [5.02, 3.62, 5.37], [0.53, 4.4, 10.76], [3.89, 5.06, 12.22], [0.86, 0.09, 5.45], [7.56, 9.85, 0.8], [10.37, 9.54, 3.89], [7.02, 6.47, 13.91], [13.66, 1.12, 9.61], [3.01, 1.66, 2.56], [2.24, 11.96, 13.58], [6.46, 6.52, 10.16], [9.95, 10.19, 11.56], [8.75, 3.9, 11.27], [0.01, 3.53, 3.85], [0.13, 6.75, 6.34], [10.05, 4.8, 0.32], [0.96, 3.2, 7.49], [6.06, 2.91, 0.64], [8.4, 9.9, 8.29], [5.91, 13.89, 3.86], [4.27, 0.98, 7.54], [8.03, 1.64, 6.38], [11.55, 1.93, 6.31], [12.74, 10.11, 13.74], [5.33, 1.34, 11.23], [10.48, 6.91, 9.94], [11.11, 12.89, 8.98], [0.63, 11.77, 8.19], [2.17, 1.43, 13.0], [3.77, 7.73, 5.05]]}}, "density": {"method": "The volume that VASP's r²SCAN+rVV10 gave after the learned potential's quench.", "known_error": "It was about 4% under the measured density in 32 chalcogenide glasses and films.", "g_per_cm3": 5.37}, "thermal_conductivity": {"method": "Calculated by the harmonic theory of Allen and Feldman, in r²SCAN+rVV10 without spin, by our plane-wave PAW DFT code. That relaxed the cell's atoms again at its volume, to 0.003 eV/Å, and found its force constants by perturbation theory, at 300 eV and Γ. They were interpolated to 4×4×4 wavevectors. The long-ranged forces of the Born charges are left out in this cell, where the filled and empty levels at that k-point, which may be a defect's, lie within 0.5 eV, and the levels there are smeared by 0.05 eV. A mode's diffusivity sums its couplings to the others by the heat flux, and we gave that sum's delta function a Gaussian's standard deviation of 0.39 meV, which is four spacings of the lower half of the modes. The modes have Bose–Einstein statistics, and the structure is frozen at every temperature. Anharmonicity, the long free paths of sound waves, any electrons' heat and a film's interfaces are left out.", "known_error": "It usually reads low, and it failed its check on changes. For about 35 chalcogenide glasses and films at room temperature, it gave a median of about 0.75 of the measured value, and 0.6 to 1.15 for eight in ten. Most bulk selenides read about 0.7, as did Ge₂Sb₂Te₅, the best-measured film, while one laboratory's films and two Te-rich glasses mostly read high. It followed the changes among bulk Ge–Ga–Se glasses, but among like tellurides it did worse than assuming none. Other temperatures are unchecked, and many such glasses soften or crystallise below 600 K.", "at_300_k_w_per_m_k": 0.179, "along_x_y_and_z_at_300_k_w_per_m_k": [0.176, 0.186, 0.175], "by_temperature_w_per_m_k": {"100 K": 0.165, "150 K": 0.173, "200 K": 0.176, "250 K": 0.178, "300 K": 0.179, "400 K": 0.18, "500 K": 0.18, "600 K": 0.181}}, "run_times": ["r²SCAN+rVV10 relaxation, perturbation theory and Allen–Feldman sums in our DFT code (97 atoms): 837 s on 16 vCPUs (AMD EPYC)."]}